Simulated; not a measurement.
{"formula": "La2MgHfO6", "space_group": "R-3", "property": "orbital make-up of the electronic states", "method": {"name": "r²SCAN, with Löwdin's projections of the states", "program": "our DFT code", "known_error": "In our tests on 61 crystals, our DFT code and VASP agreed within 0.05 eV on a centre and 1 point on a share nine times in ten, but another choice of orbitals often changes a share by 10 to 60% of itself, and typically moves a centre by 0.1 eV, or by 0.3 for an early metal's d and 0.7 for a metal's p."}, "notes": ["Our DFT code projects the states on free atoms' orbitals, made orthogonal by Löwdin's method, and our own script averages over energy, so counts and shares are approximate.", "A shell's centre is the mean energy of the middle 80% of its filled states, over all its element's atoms, and its marks are the means around their 10% and 90% points. Its count includes its share of the bonds, so a formally empty shell has one too.", "What a shell has below the lowest energy that is counted, as in the 2s bands of N, O and F, is left out, so its count can be short.", "Energies are from the valence-band top, and states are counted down to −12 eV. A shell may have gaps between its marks, so its centre is a mean and needn't be a level. Weight in a distant band can pull a mark far out, and the centre too.", "The shares of the highest filled and the lowest empty state are means over any states that are degenerate with them. Those within 0.3 eV can differ, since a flatter band nearby can outweigh that state.", "The rest of the states lies in shells that aren't named, such as most elements' outer s, or in no orbital, as between the atoms. Most metals' empty p shells aren't projected on, so their neighbours' counts and shares take in part of that weight.", "The d shell of La is wide enough to take in part of the neighbours' states, so its weight in the filled states can be too high.", "The f shell of La is empty in the free atom, so its count is mixed in from other states, and its weight in the filled states depends much on the projection.", "r²SCAN puts the empty f levels of La too low, so their share of the lowest empty states can be too high.", "These states are calculated without spin–orbit coupling, which would split Hf 5d.", "The remaining notes are on the crystal's structure and ground state.", "The gap in r²SCAN is typically 20 to 30% too narrow, by our tests."], "structure": {"cell": {"a": 5.732, "c": 13.78}, "sites": [["La", "6c", 0, 0, 0.2481], ["Mg", "3a", 0, 0, 0], ["Hf", "3b", 0, 0, 0.5], ["O", "18f", 0.0008, 0.4145, 0.2498]], "relaxed_in": "r²SCAN", "starting_structure": "a calculated one from the Alexandria database"}, "values": {"filled_shells": {"La 5d": {"electrons_per_atom": 1.2, "centre_eV": -2.27, "lower_mark_eV": -3.5, "upper_mark_eV": -0.9}, "La 4f": {"electrons_per_atom": 0.2, "centre_eV": -1.41, "lower_mark_eV": -3.0, "upper_mark_eV": -0.5}, "Hf 5d": {"electrons_per_atom": 1.7, "centre_eV": -2.74, "lower_mark_eV": -3.7, "upper_mark_eV": -1.7}, "O 2p": {"electrons_per_atom": 5.0, "centre_eV": -1.73, "lower_mark_eV": -3.4, "upper_mark_eV": -0.4}}, "shares_within_0.3_eV_of_the_valence_band_top_percent": {"O 2p": 93, "La 5d": 2, "La 4f": 1, "the rest": 3}, "shares_within_0.3_eV_of_the_conduction_band_bottom_percent": {"La 4f": 73, "La 5d": 11, "Hf 5d": 11, "O 2p": 3, "the rest": 2}, "shares_of_the_highest_filled_state_percent": {"O 2p": 97, "the rest": 2}, "shares_of_the_lowest_empty_state_percent": {"La 4f": 59, "La 5d": 19, "Hf 5d": 17, "O 2p": 3, "the rest": 2}}, "ground_state": {"method": "r²SCAN", "program": "our DFT code", "energy_above_hull_meV_per_atom": 18, "magnetic_order": "none"}, "notes_on_the_results": {"notes": ["The remaining notes are on the crystal's structure and ground state.", "The crystal lies 18 meV per atom above another structure of this formula, one from Alexandria in space group P2_1/c."]}, "run_times": {"this_property": ["Our DFT code, r²SCAN single point with density of states (10 atoms, 6×6×6 k-mesh, 12×12×12 k-mesh for the density of states): 15 s on 16 vCPUs (AMD EPYC)."]}}